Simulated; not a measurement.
{"series": "Ions by the loss of X from SnBrX, in the gas", "what_changes": "the ligand X", "about": "These values are gathered from the members' own records, and the series may have further members that aren't given here. A pair of members is compared in the methods that have both. The methods disagree on it if two put it in opposite orders, each by more than any stated margin, and it's otherwise too close to tell if one is within that margin. Signs are counted likewise. A percentage is null where the mean size is within the margin. Agreement between methods doesn't show that they're right.", "quantities": [{"quantity": "the threshold at 0 K of dissociative attachment, with the electron on what is lost, in eV", "methods_and_checks": ["A threshold is the least energy that an electron has to bring for the parts at rest, with no barrier or resonance calculated, and a negative one means that the step gives out energy. Single points in PySCF, in a triple-zeta basis with diffuse functions (quadruple zeta for CCSD(T)), on ωB97X-D3(BJ) structures, with a shared spin–orbit shift and, unless the value is vertical, zero-point energy. A member may never have been made. Each ion has the lowest form that any start reached. Other isomers weren't searched for, and may lie lower. Thresholds of attachment aren't checked against measurements."], "members": [{"member": "e⁻ + SnHBr → SnBr + H⁻ (X = H)", "ωB97M-V": 1.73, "PBE0-D3(BJ)": 1.82, "r²SCAN-D4": 1.76, "B2GP-PLYP-D3(BJ)": 1.89, "CCSD(T)": 1.78}, {"member": "e⁻ + SnMeBr → SnBr + CH3⁻ (X = Me)", "ωB97M-V": 2.29, "PBE0-D3(BJ)": 2.36, "r²SCAN-D4": 2.27, "B2GP-PLYP-D3(BJ)": 2.34, "CCSD(T)": 2.29}, {"member": "e⁻ + SnFBr → SnBr + F⁻ (X = F)", "ωB97M-V": 1.69, "PBE0-D3(BJ)": 1.69, "r²SCAN-D4": 1.78, "B2GP-PLYP-D3(BJ)": 1.66, "CCSD(T)": 1.72}, {"member": "e⁻ + SnClBr → SnBr + Cl⁻ (X = Cl)", "ωB97M-V": 0.29, "PBE0-D3(BJ)": 0.36, "r²SCAN-D4": 0.36, "B2GP-PLYP-D3(BJ)": 0.36, "CCSD(T)": 0.33}, {"member": "e⁻ + SnBr2 → SnBr + Br⁻ (X = Br)", "ωB97M-V": 0.01, "PBE0-D3(BJ)": 0.1, "r²SCAN-D4": 0.09, "B2GP-PLYP-D3(BJ)": 0.13, "CCSD(T)": 0.03}, {"member": "e⁻ + SnBrI → SnBr + I⁻ (X = I)", "ωB97M-V": -0.37, "PBE0-D3(BJ)": -0.24, "r²SCAN-D4": -0.28, "B2GP-PLYP-D3(BJ)": -0.17, "CCSD(T)": -0.32}], "agreement": {"margin": 0.05, "all methods": {"on_each_member's_sign": {"agree": 5, "disagree": 0, "too_close_to_tell": 1}, "on_each_pair's_order": {"agree": 14, "disagree": 0, "too_close_to_tell": 1}}, "PBE0-D3(BJ) against ωB97M-V": {"on_each_member's_sign": {"agree": 5, "disagree": 0, "too_close_to_tell": 1}, "on_each_pair's_order": {"agree": 14, "disagree": 0, "too_close_to_tell": 1}, "mean_difference": 0.075, "mean_absolute_difference_as_percent_of_the_mean_size": 7.1, "mean_absolute_difference_in_changes_between_members_as_percent_of_their_mean_size": 3.7}, "r²SCAN-D4 against ωB97M-V": {"on_each_member's_sign": {"agree": 5, "disagree": 0, "too_close_to_tell": 1}, "on_each_pair's_order": {"agree": 14, "disagree": 0, "too_close_to_tell": 1}, "mean_difference": 0.0567, "mean_absolute_difference_as_percent_of_the_mean_size": 6.0, "mean_absolute_difference_in_changes_between_members_as_percent_of_their_mean_size": 3.7}, "B2GP-PLYP-D3(BJ) against ωB97M-V": {"on_each_member's_sign": {"agree": 5, "disagree": 0, "too_close_to_tell": 1}, "on_each_pair's_order": {"agree": 14, "disagree": 0, "too_close_to_tell": 1}, "mean_difference": 0.095, "mean_absolute_difference_as_percent_of_the_mean_size": 9.9, "mean_absolute_difference_in_changes_between_members_as_percent_of_their_mean_size": 7.7}, "CCSD(T) against ωB97M-V": {"on_each_member's_sign": {"agree": 5, "disagree": 0, "too_close_to_tell": 1}, "on_each_pair's_order": {"agree": 14, "disagree": 0, "too_close_to_tell": 1}, "mean_difference": 0.0317, "mean_absolute_difference_as_percent_of_the_mean_size": 3.0, "mean_absolute_difference_in_changes_between_members_as_percent_of_their_mean_size": 1.8}}}, {"quantity": "the threshold at 0 K of dissociative ionisation, in eV", "methods_and_checks": ["A threshold is the least energy that an electron has to bring for the parts at rest, with no barrier or resonance calculated, and a negative one means that the step gives out energy. Single points in PySCF, in a triple-zeta basis with diffuse functions (quadruple zeta for CCSD(T)), on ωB97X-D3(BJ) structures, with a shared spin–orbit shift and, unless the value is vertical, zero-point energy. A member may never have been made. Each ion has the lowest form that any start reached. Other isomers weren't searched for, and may lie lower. The check that follows covers only the members that are marked as within it. On 16 measured thresholds of dissociative ionisation (of halomethanes, three hydrides and three carbonyls), ωB97M-V is off by a mean of 0.25 eV (2.1%), which passes the limit of 3% that was set beforehand, as do its trends."], "members": [{"member": "e⁻ + SnHBr → SnBr⁺ + H + 2 e⁻ (X = H)", "ωB97M-V": 9.59, "PBE0-D3(BJ)": 9.52, "r²SCAN-D4": 9.6, "B2GP-PLYP-D3(BJ)": 9.45, "CCSD(T)": 9.59}, {"member": "e⁻ + SnMeBr → SnBr⁺ + CH3 + 2 e⁻ (X = Me)", "ωB97M-V": 9.44, "PBE0-D3(BJ)": 9.4, "r²SCAN-D4": 9.31, "B2GP-PLYP-D3(BJ)": 9.34, "CCSD(T)": 9.44}, {"member": "e⁻ + SnFBr → SnBr⁺ + F + 2 e⁻ (X = F)", "ωB97M-V": 12.12, "PBE0-D3(BJ)": 12.02, "r²SCAN-D4": 12.23, "B2GP-PLYP-D3(BJ)": 12.06, "CCSD(T)": 12.15}, {"member": "e⁻ + SnClBr → SnBr⁺ + Cl + 2 e⁻ (X = Cl)", "ωB97M-V": 10.97, "PBE0-D3(BJ)": 10.99, "r²SCAN-D4": 11.09, "B2GP-PLYP-D3(BJ)": 10.91, "CCSD(T)": 10.95}, {"member": "e⁻ + SnBr2 → SnBr⁺ + Br + 2 e⁻ (X = Br)", "ωB97M-V": 10.34, "PBE0-D3(BJ)": 10.48, "r²SCAN-D4": 10.58, "B2GP-PLYP-D3(BJ)": 10.41, "CCSD(T)": 10.39}, {"member": "e⁻ + SnBrI → SnBr⁺ + I + 2 e⁻ (X = I)", "ωB97M-V": 9.66, "PBE0-D3(BJ)": 9.85, "r²SCAN-D4": 9.89, "B2GP-PLYP-D3(BJ)": 9.79, "CCSD(T)": 9.71}], "agreement": {"margin": 0.05, "all methods": {"on_each_member's_sign": {"agree": 6, "disagree": 0}, "on_each_pair's_order": {"agree": 15, "disagree": 0}}, "PBE0-D3(BJ) against ωB97M-V": {"on_each_member's_sign": {"agree": 6, "disagree": 0}, "on_each_pair's_order": {"agree": 15, "disagree": 0}, "mean_difference": 0.0233, "mean_absolute_difference_as_percent_of_the_mean_size": 0.9, "mean_absolute_difference_in_changes_between_members_as_percent_of_their_mean_size": 11.7}, "r²SCAN-D4 against ωB97M-V": {"on_each_member's_sign": {"agree": 6, "disagree": 0}, "on_each_pair's_order": {"agree": 15, "disagree": 0}, "mean_difference": 0.0967, "mean_absolute_difference_as_percent_of_the_mean_size": 1.4, "mean_absolute_difference_in_changes_between_members_as_percent_of_their_mean_size": 13.8}, "B2GP-PLYP-D3(BJ) against ωB97M-V": {"on_each_member's_sign": {"agree": 6, "disagree": 0}, "on_each_pair's_order": {"agree": 15, "disagree": 0}, "mean_difference": -0.0267, "mean_absolute_difference_as_percent_of_the_mean_size": 0.9, "mean_absolute_difference_in_changes_between_members_as_percent_of_their_mean_size": 10.2}, "CCSD(T) against ωB97M-V": {"on_each_member's_sign": {"agree": 6, "disagree": 0}, "on_each_pair's_order": {"agree": 15, "disagree": 0}, "mean_difference": 0.0183, "mean_absolute_difference_as_percent_of_the_mean_size": 0.2, "mean_absolute_difference_in_changes_between_members_as_percent_of_their_mean_size": 2.9}}}, {"quantity": "the threshold at 0 K of dissociative attachment, with the electron on what remains, in eV", "methods_and_checks": ["A threshold is the least energy that an electron has to bring for the parts at rest, with no barrier or resonance calculated, and a negative one means that the step gives out energy. Single points in PySCF, in a triple-zeta basis with diffuse functions (quadruple zeta for CCSD(T)), on ωB97X-D3(BJ) structures, with a shared spin–orbit shift and, unless the value is vertical, zero-point energy. A member may never have been made. Each ion has the lowest form that any start reached. Other isomers weren't searched for, and may lie lower. Thresholds of attachment aren't checked against measurements."], "members": [{"member": "e⁻ + SnHBr → SnBr⁻ + H (X = H)", "ωB97M-V": 1.12, "PBE0-D3(BJ)": 0.97, "r²SCAN-D4": 0.94, "B2GP-PLYP-D3(BJ)": 1.04, "CCSD(T)": 1.06}, {"member": "e⁻ + SnMeBr → SnBr⁻ + CH3 (X = Me)", "ωB97M-V": 0.97, "PBE0-D3(BJ)": 0.85, "r²SCAN-D4": 0.64, "B2GP-PLYP-D3(BJ)": 0.94, "CCSD(T)": 0.91}, {"member": "e⁻ + SnFBr → SnBr⁻ + F (X = F)", "ωB97M-V": 3.65, "PBE0-D3(BJ)": 3.47, "r²SCAN-D4": 3.57, "B2GP-PLYP-D3(BJ)": 3.65, "CCSD(T)": 3.62}, {"member": "e⁻ + SnClBr → SnBr⁻ + Cl (X = Cl)", "ωB97M-V": 2.5, "PBE0-D3(BJ)": 2.44, "r²SCAN-D4": 2.43, "B2GP-PLYP-D3(BJ)": 2.51, "CCSD(T)": 2.42}, {"member": "e⁻ + SnBr2 → SnBr⁻ + Br (X = Br)", "ωB97M-V": 1.87, "PBE0-D3(BJ)": 1.93, "r²SCAN-D4": 1.92, "B2GP-PLYP-D3(BJ)": 2.0, "CCSD(T)": 1.86}, {"member": "e⁻ + SnBrI → SnBr⁻ + I (X = I)", "ωB97M-V": 1.19, "PBE0-D3(BJ)": 1.3, "r²SCAN-D4": 1.23, "B2GP-PLYP-D3(BJ)": 1.39, "CCSD(T)": 1.18}], "agreement": {"margin": 0.05, "all methods": {"on_each_member's_sign": {"agree": 6, "disagree": 0}, "on_each_pair's_order": {"agree": 15, "disagree": 0}}, "PBE0-D3(BJ) against ωB97M-V": {"on_each_member's_sign": {"agree": 6, "disagree": 0}, "on_each_pair's_order": {"agree": 15, "disagree": 0}, "mean_difference": -0.0567, "mean_absolute_difference_as_percent_of_the_mean_size": 6.0, "mean_absolute_difference_in_changes_between_members_as_percent_of_their_mean_size": 11.7}, "r²SCAN-D4 against ωB97M-V": {"on_each_member's_sign": {"agree": 6, "disagree": 0}, "on_each_pair's_order": {"agree": 15, "disagree": 0}, "mean_difference": -0.095, "mean_absolute_difference_as_percent_of_the_mean_size": 6.6, "mean_absolute_difference_in_changes_between_members_as_percent_of_their_mean_size": 14.1}, "B2GP-PLYP-D3(BJ) against ωB97M-V": {"on_each_member's_sign": {"agree": 6, "disagree": 0}, "on_each_pair's_order": {"agree": 15, "disagree": 0}, "mean_difference": 0.0383, "mean_absolute_difference_as_percent_of_the_mean_size": 4.0, "mean_absolute_difference_in_changes_between_members_as_percent_of_their_mean_size": 10.4}, "CCSD(T) against ωB97M-V": {"on_each_member's_sign": {"agree": 6, "disagree": 0}, "on_each_pair's_order": {"agree": 15, "disagree": 0}, "mean_difference": -0.0417, "mean_absolute_difference_as_percent_of_the_mean_size": 2.2, "mean_absolute_difference_in_changes_between_members_as_percent_of_their_mean_size": 2.9}}}]}